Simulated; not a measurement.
{"formula": "CaAl6(SO4)4(OH)12", "space_group": "R-3m", "property": "surface energy and band edges", "of": {"face": "(0 0 0 1)", "termination": "O (out of 4 O), with S at 1.46 Å, 3 O (out of 4 O) at 1.95 Å and 3 H at 2.72 Å beneath it as cut"}, "method": {"name": "r²SCAN+rVV10 on a slab, with HSE06 for the band edges that are marked so", "program": "dft", "known_error": "In our tests on ten faces, ionisation energies were on average 0.4 eV off in HSE06 and 0.8 in r²SCAN, and up to 1.1 and 1.7 too low (MgO), and seven faces' affinities 0.3 and 0.4 eV off on average, and up to 0.9 and 1.2; the surface energy is untested."}, "notes": ["The band edges are the crystal's own, and leave out the face's states in the gap.", "Layers, chains or molecules can stay where the learned potential left them, with forces under the limit, so the outer atoms' moves are unsure.", "The cut isn't flat, but goes round some atoms.", "The cut breaks only hydrogen bonds, 14.3 H···O (1.91 Å) per nm², for the two new faces together.", "The slab is bare and stoichiometric. A learned potential (PET-OMat) chose its cut and starting positions, from which r²SCAN+rVV10 relaxed it, with its middle held. A reconstruction may have been missed.", "The remaining notes are on the crystal's structure and ground state.", "The gap in r²SCAN+rVV10 is typically 20 to 30% too narrow, by our tests."], "caution": "Some of these results are doubtful; see the notes after them.", "values": {"surface_energy_J_per_m2": 0.42, "cleavage_energy_meV_per_A2": 52.9, "ionisation_energy_eV": 9.13, "electron_affinity_eV": 2.51, "ionisation_energy_hse06_eV": 10.05, "electron_affinity_hse06_eV": 2.1, "gap_at_face_eV": 6.48, "empty_surface_states_below_conduction_bottom_eV": 0.15, "tensile_surface_stress_averaged_over_directions_N_per_m": 0.0, "outer_atoms_move_out_from_slab_middle_A": {"O": -0.02}}, "structure": {"cell": {"a": 6.962, "c": 32.873}, "sites": [["Ca", "3a", 0, 0, 0], ["Al", "18h", 0.1653, 0.8347, 0.5842], ["H", "18h", 0.1339, 0.8661, 0.7239], ["H", "18h", 0.1445, 0.8555, 0.2199], ["S", "6c", 0, 0, 0.1519], ["S", "6c", 0, 0, 0.3429], ["O", "6c", 0, 0, 0.1963], ["O", "6c", 0, 0, 0.2986], ["O", "18h", 0.116, 0.884, 0.1368], ["O", "18h", 0.1159, 0.8841, 0.6419], ["O", "18h", 0.1213, 0.8787, 0.9353], ["O", "18h", 0.1298, 0.8702, 0.4267]], "relaxed_in": "r²SCAN+rVV10", "starting_structure": "a calculated one from the Materials Project", "slab": {"atoms": 102, "thickness_A": 21.9, "surface_cell": {"a": 6.96, "b": 6.96, "gamma": 120.0}}}, "ground_state": {"method": "r²SCAN+rVV10", "program": "dft", "energy_above_hull_meV_per_atom": 0, "magnetic_order": "none"}, "notes_on_the_results": {"notes": ["The gap is wider than any in our tests, so the band edges may be off by more than in those."]}, "run_times": {"this_property": ["The learned potential PET-OMat, first guess at the structure, which DFT may not use (51 atoms): 11 s on 4 vCPUs (Intel Xeon).", "The learned potential PET-OMat, screening and relaxations of candidate slabs, 2 runs (3 faces): 5.6 min (at most 128 atoms) and 9.1 min (at most 200 atoms) on 16 vCPUs (AMD EPYC).", "r²SCAN+rVV10 relaxation in a fixed cell, 2 runs (9 k-points, cell with vacuum): 27 s (51 atoms, 8 steps) and 58 s (102 atoms, 6 steps) on 16 vCPUs (Intel Xeon).", "r²SCAN+rVV10 single point, 2 runs (9 k-points, cell with vacuum): 18 s (51 atoms) and 18 s (102 atoms) on 16 vCPUs (Intel Xeon).", "r²SCAN+rVV10 single point, 2 runs (51 atoms): 28 s (4 k-points, cell with vacuum) and 34 s (3×3×3 k-mesh) on 4 vCPUs (Intel Xeon).", "r²SCAN+rVV10 single point with band energies, 2 runs: 9 s (51 atoms, 25 k-points, bands at 1 k-point) and 54 s (102 atoms, 9 k-points, bands at 7 k-points, cell with vacuum) on 16 vCPUs (Intel Xeon).", "r²SCAN+rVV10 single point with band energies (51 atoms, 16 k-points, bands at 1 k-point): 26 s on 4 vCPUs (Intel Xeon).", "HSE06 single point (51 atoms, 16 k-points): 28 s on 16 vCPUs (AMD EPYC).", "HSE06 single point (51 atoms, 4 k-points, cell with vacuum): 29 s on 16 vCPUs (Intel Xeon).", "Together these used 5.1 vCPU-hours."]}}